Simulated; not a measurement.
{"formula": "NiPt2Ge3", "space_group": "C2/m", "property": "optical response and colour of a metal", "method": {"name": "r²SCAN", "program": "dft", "known_error": "In our tests on 21 metals, its reflectance near 633 nm missed the measured one by 4 percentage points in the median, but by 19 to 28 in copper, TiN and AuAl₂, and in an earlier test by 38 in VN."}, "notes": ["The spectrum is that of independent particles, without local fields or spin–orbit coupling. The free electrons' damping isn't calculated, but taken as 0.1 eV. The transitions between bands are smeared by 0.1 eV, and their lifetimes, which would smooth peaks and dips, are left out.", "A reflectance is a flat surface's at normal incidence, and the colour is that of its mirror reflection in daylight. They and ε are means over polarisations. The film is free-standing and has that mean ε, and the sunlight is AM1.5G. The sphere is far smaller than the wavelength, and a value for a range is a mean over photon energy.", "The lowest plasmon is taken as the first energy at which ε₁ rises through zero with an ε₂ under 2, or under 5 if that zero is sharp. The strongest peak of energy loss can lie far higher. Over 8 eV ε₁ often grazes zero, so the plasmon can be many eV wide, and another zero could have counted. Its energy hasn't been tested against measurement."], "values": {"unscreened_plasma_energy_of_free_electrons_eV": 6.07, "least_unscreened_plasma_energy_over_polarisations_eV": 4.8, "polarisation_of_plasmon_and_onset": "in the direction in which the crystal conducts best", "lowest_plasmon_eV": 18.1, "interband_onset_eV": null, "reflectance_percent": {"450 nm": 54, "550 nm": 57, "633 nm": 57, "650 nm": 58}, "permittivity_at_633_nm": {"ε1": -6.0, "ε2": 15}, "interband_ε2": {"0.5 eV": 79, "0.75 eV": 39, "1 eV": 27, "1.25 eV": 23, "1.5 eV": 19, "2 eV": 15, "3 eV": 11, "5 eV": 10}, "plasmonic_quality_−ε1/ε2_at_633_nm": 0.39, "colour_CIELAB": {"L*": 80, "a*": 0, "b*": 2, "C*": 2}, "sunlight_absorbed_by_an_opaque_piece_percent": 34, "daylight_through_a_10_nm_film_percent": 29, "width_of_hyperbolic_range_eV": 0.0, "absorption_of_a_small_sphere_in_water_um2_per_um3": {"400 to 700 nm": 17, "700 to 1350 nm": 5.9}, "mean_interband_ε2_from_800_to_2500_nm": 32}, "structure": {"cell": {"a": 12.216, "b": 3.802, "c": 8.339, "beta": 96.92}, "sites": [["Ni", "2a", 0, 0, 0], ["Ni", "2d", 0, 0.5, 0.5], ["Pt", "4i", 0.1605, 0, 0.8341], ["Pt", "4i", 0.333, 0, 0.656], ["Ge", "4i", 0.1243, 0, 0.5296], ["Ge", "4i", 0.1913, 0, 0.1414], ["Ge", "4i", 0.4791, 0, 0.1823]], "relaxed_in": "r²SCAN", "starting_structure": "a calculated one from the Alexandria database"}, "ground_state": {"method": "r²SCAN", "program": "dft", "energy_above_hull_meV_per_atom": 29, "magnetic_order": "none"}, "notes_on_the_results": {"notes": ["The free electrons' plasma energy is 6.07 eV (7.1 along b, 6.0 at 24° from c and 4.8 at 17° from a). The plasmon is given for light polarised in the direction in which the crystal conducts best. That polarisation's ε₁ first rises through zero at 3.57 eV, but with an ε₂ of 8.4 that is too damped to count as a plasmon. The lowest zero that is sharp, or has little loss, is the plasmon at 18.10 eV.", "Up to 8 eV, the mean ε₂ of the transitions between bands has a local peak of 11 at 4.7 eV. For light polarised in the direction in which the crystal conducts best, the ε₂ of the transitions between bands is already over 1 at 0.3 eV, the lowest energy that is looked at, so no onset is given. A clear window, in which it stays under 1 just above the plasmon, is looked for only where the plasmon lies under 5 eV.", "At 633 nm, by axis, ε is −14 + 16i along b, −9.8 + 20i at 42° from c and 5.4 + 11i at 35° from a. Depending on the polarisation, the reflectance runs from 37 to 70%, a contrast of 33 points.", "Between 0.5 and 5 eV, a small sphere of it in water absorbs with its most prominent peak at 1.47 eV, where its cross-section for each volume is 10 μm² per μm³ and ε is −2.8 + 6.9i for the polarisation that absorbs most. By 5 eV that cross-section has risen further, to 51. The sphere's plasmon needs ε₁ near −3.5 and a small ε₂.", "From 1.57 eV to 5.26 eV, ε₁ is negative for one polarisation and positive for another. But to count as hyperbolic it has to be larger in size than ε₂ in both, and no such range is 0.05 eV wide. Within that stretch it comes nearest at 2.36 eV, where ε is −10 + 13i along b and 7.2 + 12i at 32° from a."]}, "run_times": {"this_property": ["r²SCAN single point with independent-particle optics (12 atoms, 384 k-points, 188 bands, k·p interpolation between the k-points): 82 s on 16 vCPUs (AMD EPYC)."]}}